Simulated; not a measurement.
{"formula": "CdZn(SeCN)4", "space_group": "I-4", "property": "elastic stiffness", "method": {"name": "r²SCAN, from the stresses under strains of about 1% with the atoms relaxed, at 0 K", "program": "dft", "known_error": "In our tests of r²SCAN on semiconductors and insulators without moments, the bulk modulus was typically 6% from the measured one (167 crystals), and the shear modulus 4%, mostly too high (57)."}, "notes": ["The constants are the independent ones, in Voigt's notation, with x along a and y in the plane of a and b.", "The first three moduli are a polycrystal's, as Hill's means of Reuss's and Voigt's bounds, and they give the sound speeds and the Debye temperature. The hydrostatic bulk modulus is a single crystal's, in the limit of zero pressure. The minimum conductivity is Cahill's estimate of what vibrations alone would carry in the same solid fully disordered, at high temperature, and isn't the crystal's.", "An elastically stable crystal can still have unstable vibrations.", "The remaining notes are on the crystal's structure and ground state.", "The gap in r²SCAN is typically 20 to 30% too narrow, by our tests."], "caution": "Some of these results are doubtful; see the notes after them.", "values": {"bulk_modulus_GPa": 9.6, "shear_modulus_GPa": 4.2, "young_modulus_GPa": 11.1, "poisson_ratio": 0.31, "elastically_stable": true, "elastic_constants_GPa": {"C11": 25.6, "C12": 7.6, "C13": 7.8, "C33": 7.5, "C44": 5.1, "C66": 2.8, "C16": -0.3}, "density_g_per_cm3": 3.21, "hydrostatic_bulk_modulus_GPa": 7.5, "bulk_modulus_bounds_GPa": [7.5, 11.7], "shear_modulus_bounds_GPa": [3.5, 5.0], "universal_anisotropy_index": 2.6, "bulk_over_shear_modulus": 2.26, "young_moduli_along_x_y_z_GPa": [17.4, 17.4, 3.8], "linear_compressibilities_along_x_y_z_per_TPa": [-2.36, -2.36, 138], "longitudinal_sound_speed_km_per_s": 2.18, "transverse_sound_speed_km_per_s": 1.15, "mean_sound_speed_km_per_s": 1.28, "debye_temperature_K": 136, "minimum_lattice_thermal_conductivity_W_per_m_K": 0.32}, "measured": ["Measured: density 3.338 g/cm³ (tetragonal, single crystal, X-ray density)."], "structure": {"cell": {"a": 11.307, "c": 4.833}, "sites": [["Cd", "2a", 0, 0, 0], ["Zn", "2c", 0, 0.5, 0.25], ["C", "8g", 0.0686, 0.283, 0.8901], ["N", "8g", 0.0408, 0.365, 0.0195], ["Se", "8g", 0.1151, 0.1587, 0.6856]], "relaxed_in": "r²SCAN", "starting_structure": "a measured one from the Crystallography Open Database"}, "ground_state": {"method": "r²SCAN", "program": "dft", "energy_above_hull_meV_per_atom": 346, "magnetic_order": "none"}, "notes_on_the_results": {"notes": ["The crystal is so anisotropic that its polycrystal's moduli are only a rough guide."]}, "run_times": {"this_property": ["r²SCAN relaxation in a fixed cell for the elastic constants, 5 runs (14 atoms, 81 k-points): from 11 s (3 steps) to 48 s (5 steps) on 16 vCPUs, summing to 2.1 min."]}}